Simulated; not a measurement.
{"formula": "Ba2CuSnS5", "space_group": "Cmc2_1", "property": "electric field gradients and quadrupole couplings", "method": {"name": "r²SCAN+rVV10", "program": "dft", "known_error": "In our tests on 74 crystals, none a known magnet or with a U, 83 quadrupole couplings lay typically 10% from the measured ones, but small ones can be far off, and in four salts with nearly degenerate d orbitals Fe's Mössbauer splittings were mostly 1.6 to 3 times too large."}, "notes": ["The gradients are for atoms at rest. Vzz is the tensor's principal value of largest size. A coupling is the size of eQVzz/h, for the isotope's tabulated quadrupole moment Q (Stone, IAEA, INDC(NDS)-0833, 2021). A site's number counts its element's sites in the structure's order.", "Spin–orbit coupling is left out, which can move the gradients at and beside Sn. In our tests it moved some heavy elements' by next to nothing, and Bi's in Bi₂Se₃ by over half.", "The gradients are those of the magnetic state, whose order, uneven filling of the orbitals or slight distortion can give a site a gradient or an asymmetry that the structure's symmetry forbids. Where it makes a site's atoms differ, the largest is given. An NQR line leaves out the hyperfine field of that order, which would split it."], "caution": "Some of these results are doubtful; see the notes after them.", "values": {"sites": {"Ba1": {"Vzz_1e21_V_per_m2": -10.8, "asymmetry": 0.66, "isotope": "137Ba", "quadrupole_coupling_size_MHz": 61.7, "highest_NQR_line_MHz": 33.0}, "Ba2": {"Vzz_1e21_V_per_m2": 6.18, "asymmetry": 0.27, "isotope": "137Ba", "quadrupole_coupling_size_MHz": 35.3, "highest_NQR_line_MHz": 17.9}, "Cu": {"Vzz_1e21_V_per_m2": 5.6, "asymmetry": 0.63, "Vzz_axis": "along a", "isotope": "63Cu", "quadrupole_coupling_size_MHz": 29.8, "highest_NQR_line_MHz": 15.8}, "Sn": {"Vzz_1e21_V_per_m2": -12.1, "asymmetry": 0.26}, "S1": {"Vzz_1e21_V_per_m2": 5.04, "asymmetry": 0.41, "isotope": "33S", "quadrupole_coupling_size_MHz": 8.46, "highest_NQR_line_MHz": 4.34}, "S2": {"Vzz_1e21_V_per_m2": -10.8, "asymmetry": 0.79, "isotope": "33S", "quadrupole_coupling_size_MHz": 18.2, "highest_NQR_line_MHz": 9.99}, "S3": {"Vzz_1e21_V_per_m2": 5.43, "asymmetry": 0.53, "isotope": "33S", "quadrupole_coupling_size_MHz": 9.12, "highest_NQR_line_MHz": 4.77}, "S4": {"Vzz_1e21_V_per_m2": 13.7, "asymmetry": 0.16, "isotope": "33S", "quadrupole_coupling_size_MHz": 23.0, "highest_NQR_line_MHz": 11.6}, "S5": {"Vzz_1e21_V_per_m2": 5.92, "asymmetry": 0.31, "isotope": "33S", "quadrupole_coupling_size_MHz": 9.94, "highest_NQR_line_MHz": 5.05}}}, "structure": {"cell": {"a": 4.007, "b": 18.145, "c": 12.4}, "sites": [["Ba", "4a", 0, 0.1166, 0], ["Ba", "4a", 0, 0.1254, 0.3849], ["Cu", "4a", 0, 0.4352, 0.2726], ["Sn", "4a", 0, 0.2116, 0.6799], ["S", "4a", 0, 0.0701, 0.6878], ["S", "4a", 0, 0.2895, 0.0418], ["S", "4a", 0, 0.3035, 0.322], ["S", "4a", 0, 0.3473, 0.6913], ["S", "4a", 0, 0.501, 0.4247]], "relaxed_in": "r²SCAN+rVV10", "starting_structure": "a calculated one from the Alexandria database"}, "ground_state": {"method": "r²SCAN+rVV10", "program": "dft", "energy_above_hull_meV_per_atom": 86, "magnetic_order": "antiferromagnetic"}, "notes_on_the_results": {"notes": ["By Löwdin's projections, Cu's d orbitals hold 9.58 electrons, and dxy + dx²−y² − (dxz + dyz)/2 − dz² is +0.19, with z along the axis of Vzz. These counts move charge from anions to cations, so they compare only between sites with like neighbours, and to about 0.03 electron. A positive imbalance makes Vzz more positive, but uneven p orbitals, which aren't counted, often outweigh it.", "At Ba1, Ba2, Sn, S1, S2, S3, S4 and S5, a coarser mesh of k-points may change the gradient by up to a quarter, or by 0.04 × 10²¹ V/m² where it is small.", "The remaining notes are on the crystal's structure and ground state.", "DFT often gives a metal weak moments that the real one lacks, so this one's may not be real."]}, "run_times": {"this_property": ["r²SCAN+rVV10 single point with electric field gradients, 2 runs (18 atoms, spin-polarised): 2.0 min (192 k-points) and 6.0 min (540 k-points) on 16 vCPUs (AMD EPYC).", "r²SCAN+rVV10 single point (18 atoms, 270 k-points, spin-polarised): 3.8 min on 16 vCPUs (AMD EPYC).", "Together these used 3.1 vCPU-hours."]}}